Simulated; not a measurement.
{"formula": "Gd6NpO12", "space_group": "R-3", "property": "Mössbauer parameters", "of": {"nucleus": "237Np"}, "method": {"name": "r²SCAN", "program": "dft", "known_error": "In our tests its isomer shifts missed 6 measured ones by 6 mm/s on average, of a range of 92."}, "notes": ["The parameters are for atoms at rest. They are calculated with harder PAW data than usual. Velocities are for the γ ray of 59.54 keV. They are calculated without the U, on the structure and in the magnetic order that r²SCAN+U gave. The coupling is eQVzz, for the ground level's tabulated quadrupole moment Q of +3886 mb (Stone, IAEA, INDC(NDS)-0833, 2021).", "The isomer shift is against NpAl₂, from the density at the nucleus by a straight line that is fitted to the measured shifts of 6 sites. So few sites, of which only one is in a metal, make the known error itself unsure. The one of Np(VI) was missed by 16 mm/s when it was left out of the fit. We haven't compared this nucleus's calculated couplings with measured ones.", "Spin–orbit coupling is left out, which can move the gradients at and beside Gd and Np. In our tests it moved some heavy elements' by next to nothing, and Bi's in Bi₂Se₃ by over half.", "The gradients are those of the magnetic state, whose order, uneven filling of the orbitals or slight distortion can give a site a gradient or an asymmetry that the structure's symmetry forbids.", "The line was fitted to shifts from −57 to +35 mm/s, so one outside that range may be further off.", "The remaining notes are on the crystal's structure and ground state.", "The ground state's moments on neptunium are the spins alone, without the orbital moments that spin–orbit coupling brings. The real moments on neptunium, and their order, may be quite different, or they may vanish.", "With spin–orbit coupling a gap in r²SCAN+U is usually too narrow, so it needn't be nearer the real one than the gap without.", "r²SCAN+U can choose the wrong magnetic order, or give one to a crystal that really has none."], "caution": "The crystal's structure or ground state is in some doubt; see the notes after the results.", "values": {"sites": {"Np": {"isomer_shift_mm_per_s": -61, "quadrupole_coupling_mm_per_s": null}}}, "structure": {"cell": {"a": 10.045, "c": 9.532}, "sites": [["Gd", "18f", 0.0406, 0.2529, 0.6428], ["Np", "3a", 0, 0, 0], ["O", "18f", 0.0325, 0.2224, 0.3997], ["O", "18f", 0.0389, 0.1937, 0.8885]], "relaxed_in": "r²SCAN+U (U = 1 eV on Np)", "starting_structure": "a guess, made by putting other elements into another crystal's structure, and relaxing or resizing it with learned potentials"}, "ground_state": {"method": "r²SCAN+U", "program": "dft", "energy_above_hull_meV_per_atom": 0, "magnetic_order": "ferrimagnetic", "kind_of_order_is_decided_in_this_method": false}, "notes_on_the_results": {"notes": ["At Np the calculation gives a quadrupole coupling eQVzz of +98.39 mm/s, from Vzz = +50.3 along c and η = 0, with Vzz in 10²¹ V/m².", "No quadrupole coupling is given as a value, since the f shell may be partly filled, and this calculation can't be relied on for which of its orbitals are filled.", "No hyperfine field is given, since at Np it usually comes mostly from the 5f electrons' orbital moment, which needs spin–orbit coupling.", "The remaining notes are on the crystal's structure and ground state.", "The magnetic order is undecided, since the lowest states are too close to rank with confidence.", "The electrons with a U may settle in several states, and this is the lowest that a search found in this cell."]}, "run_times": {"this_property": ["r²SCAN single point (19 atoms, 54 k-points, spin-polarised): 49 s on 4 vCPUs (AMD EPYC).", "r²SCAN single point (19 atoms, 160 k-points, spin-polarised): 47 s on 16 vCPUs (AMD EPYC).", "r²SCAN single point with electric field gradients (19 atoms, 160 k-points, spin-polarised, 800 eV cutoff): 66 s on 16 vCPUs (AMD EPYC).", "Together these used 33 vCPU-minutes."]}}